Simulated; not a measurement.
{"formula": "Co2Ta9Se6", "space_group": "P-62m", "property": "band gap", "method": {"name": "HSE06, without phonons or spin–orbit coupling", "program": "dft", "known_error": "In our tests HSE06 left no gap in two magnets that are measured to have one of about 1 eV or more."}, "notes": ["The calculation keeps the crystal's symmetry, so it could miss a gap that needs orbitals or charges to order, or atoms to pair.", "The remaining notes are on the crystal's structure and ground state.", "r²SCAN can give a metal moments that are too large, or that the real one lacks, and can choose the wrong order."], "values": {"band_gap_eV": 0.0}, "structure": {"cell": {"a": 10.431, "c": 3.433}, "sites": [["Co", "2c", "1/3", "2/3", 0], ["Ta", "3f", 0.456, 0, 0], ["Ta", "6k", 0.2054, 0.732, 0.5], ["Se", "3f", 0.7105, 0, 0], ["Se", "3g", 0.2643, 0, 0.5]], "relaxed_in": "r²SCAN", "starting_structure": "a guess, made by putting other elements into another crystal's structure, and relaxing or resizing it with learned potentials"}, "ground_state": {"method": "r²SCAN", "program": "dft", "energy_above_hull_meV_per_atom": 16, "band_gap_eV": 0.0, "band_gap_with_spin_orbit_eV": 0.0, "magnetic_order": "antiferromagnetic"}, "run_times": {"this_property": ["HSE06 single point with band energies, 2 runs (34 atoms, 12 k-points, bands at 9 k-points, spin-polarised): 4.3 to 4.8 min each on 32 vCPUs (AMD EPYC).", "PBEsol+U single point, 6 runs (34 atoms, 12 k-points, spin-polarised): 32 to 80 s each on 4 vCPUs (Intel Xeon), summing to 5.2 min.", "PBEsol+U search for the lowest filling of the orbitals (34 atoms, 12 k-points, spin-polarised, light settings): 3.3 min on 16 vCPUs (AMD EPYC).", "Together these used 6.1 vCPU-hours."]}}